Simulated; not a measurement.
{"formula": "HfCrSb4", "space_group": "Cm", "property": "altermagnetism and spin splitting", "method": {"name": "r²SCAN", "program": "dft", "known_error": "Its classing of a given order agreed with a second analysis for all 137 antiferromagnets in our tests, so it is as sure as the calculated order and structure."}, "notes": ["The values leave out spin–orbit coupling.", "The remaining notes are on the crystal's structure and ground state.", "r²SCAN puts the magnetic metals Cr, Fe and Co too low in energy beside many of their compounds, so one that has been made can seem unstable, most of all where that element is among its competing phases.", "r²SCAN can give a metal moments that are too large, or that the real one lacks, and can choose the wrong order."], "structure": {"cell": {"a": 10.182, "b": 3.858, "c": 8.365, "beta": 118.47}, "sites": [["Hf", "2a", 0, 0, 0], ["Cr", "2a", 0.2984, 0, 0.3794], ["Sb", "2a", 0.2927, 0, 0.7256], ["Sb", "2a", 0.557, 0, 0.2951], ["Sb", "2a", 0.7438, 0, 0.0741], ["Sb", "2a", 0.9758, 0, 0.6288]], "relaxed_in": "r²SCAN", "starting_structure": "a guess, made by putting other elements into another crystal's structure, and relaxing or resizing it with learned potentials"}, "values": {"is_altermagnet": false, "largest_spin_moment_within_a_sphere_μB": 3.37}, "ground_state": {"method": "r²SCAN", "program": "dft", "energy_above_hull_meV_per_atom": 125, "magnetic_order": "antiferromagnetic"}, "notes_on_the_results": {"notes": ["In the calculated order, spins are parallel out to 3.86 Å, and opposed in all of the Cr–Cr pairs at 5.44 Å and in none at 7.68 Å. The real crystal's pattern can be another.", "It isn't an altermagnet, since a translation takes one spin's atoms to the other's, which makes the two spins' bands the same at every k-point. None of the orders that were searched is one."]}}